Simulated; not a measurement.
{"formula": "LiInMo3O8", "space_group": "P3m1", "property": "point defect", "of": {"defect": "O vacancy", "site": ["O", "3d", 0.1587, 0.8413, 0.7795]}, "method": {"name": "HSE06 supercell at one k-point, with the atoms held where r²SCAN left them after a search in PBEsol, and corrected for its size, with a higher spin's energy counted from its closed shell's by a second code", "program": "VASP 6.6.1, with our DFT code for the band gap and the permittivities, our DFT code for the energy of a higher spin against its closed shell, and pydefect 0.10.1 for the correction", "known_error": "Seven anion vacancies' levels were 0.5 eV from measured ones on average. None of those checks against measurement had a state whose energy was counted from its closed shell's by a second code, as one is here."}, "notes": ["The remaining notes are on the crystal's structure and ground state.", "The gap in r²SCAN is typically 20 to 30% too narrow, by our tests."], "structure": {"cell": {"a": 5.737, "c": 5.02}, "sites": [["Li", "1a", 0, 0, 0], ["In", "1b", "1/3", "2/3", 0.0331], ["Mo", "3d", 0.813, 0.187, 0.555], ["O", "1a", 0, 0, 0.3604], ["O", "1c", "2/3", "1/3", 0.8352], ["O", "3d", 0.1587, 0.8413, 0.7795], ["O", "3d", 0.5007, 0.4993, 0.3174]], "relaxed_in": "r²SCAN", "starting_structure": "a calculated one from the Materials Project"}, "values": {"host_band_gap_eV": 2.68, "stable_charges": [2, 1, 0, -1, -2], "transition_levels": [{"charges": "+2/+1", "above_valence_band_eV": 1.08, "below_conduction_band_eV": 1.6}, {"charges": "+1/0", "above_valence_band_eV": 1.1, "below_conduction_band_eV": 1.58}, {"charges": "0/-1", "above_valence_band_eV": 2.23, "below_conduction_band_eV": 0.46}, {"charges": "-1/-2", "above_valence_band_eV": 2.33, "below_conduction_band_eV": 0.35}]}, "ground_state": {"method": "r²SCAN", "program": "our DFT code", "energy_above_hull_meV_per_atom": 0, "magnetic_order": "none"}, "notes_on_the_results": {"notes": ["Charges from +2 to −2 were calculated, in a supercell of 78 atoms whose images lie 9.9 Å apart. There, at one mean-value k-point, away from Γ, VASP relaxed twelve defect structures with PBEsol, and then, with r²SCAN, the best at each charge that the defect held. A relaxation stops, often at its first step in the second functional, once it is predicted to gain under 4 meV more in the first or 8 meV in the second, and that gain is counted. One that runs out of steps may have up to 50 meV left. The size correction (after Kumagai and Oba) uses a static permittivity of 8.5 to 16.1 by axis. Of three sites it is on the one that is lowest at a charge of +2, by 0.47 and 0.50 eV in PBEsol. Its other charges were started only there, and on another site its levels may differ. Of the four sites that O has, only three were calculated.", "VASP then ran HSE06 on five of the defect's structures and on the perfect cell, with the atoms held. Those are the states that were stable in r²SCAN or might become so, and the hybrid hasn't tested any other charge. The valence-band top is the perfect cell's highest level, moved by r²SCAN's step from its k-point to the true top, and the gap of 2.7 eV is HSE06's by our DFT code.", "As the Fermi level rises through the gap, the defect's charge goes from +2 to +1, then 0, then −1, then −2. (+2/+1) lies 1.08 eV above the valence-band top and 1.60 eV below the conduction-band bottom. (+1/0) lies 1.10 eV above the valence-band top and 1.58 eV below the conduction-band bottom. (0/−1) lies 2.23 eV above the valence-band top and 0.46 eV below the conduction-band bottom. (−1/−2) lies 2.33 eV above the valence-band top and 0.35 eV below the conduction-band bottom.", "At a charge of +2, one Li atom nearby moves 1.0 Å away from the site, and then has 3 O at 1.82 to 1.91 Å. At a charge of +1, with one unpaired electron and 58% of the atoms' spin on two Mo and one In, its nearest Li (at first 1.93 Å away) moves about 0.15 Å outwards, its 2 nearest Mo (at first 2.07 Å away) move about 0.1 Å outwards, and its nearest In (at first 2.15 Å away) moves by under 0.05 Å on average. At a charge of 0, its nearest Li (at first 1.93 Å away) moves about 0.1 Å outwards, its 2 nearest Mo (at first 2.07 Å away) move by under 0.05 Å on average, and its nearest In (at first 2.15 Å away) moves about 0.5 Å inwards. At a charge of −1, with one unpaired electron and 58% of the atoms' spin on one Mo, its nearest Li (at first 1.93 Å away) moves about 0.15 Å outwards, its 2 nearest Mo (at first 2.07 Å away) move by under 0.05 Å on average, and its nearest In (at first 2.15 Å away) moves about 0.55 Å inwards. At a charge of −2, with two unpaired electrons and 71% of the atoms' spin on two Mo, its nearest Li (at first 1.93 Å away) moves about 0.15 Å outwards, its 2 nearest Mo (at first 2.07 Å away) move about 0.05 Å inwards, and its nearest In (at first 2.15 Å away) moves about 0.65 Å inwards.", "Where a closed shell's last filled and first empty orbitals lay close in energy and were at least partly localised, our DFT code relaxed it in r²SCAN both without spin and as a triplet. For the charge of −2, where they lay 0.09 eV apart, the triplet was then relaxed in VASP too, and there it lies 0.17 eV lower than the closed shell, and so takes its place. Our DFT code then ran HSE06 on both spins, each held at its own structure in r²SCAN. The higher spin's energy is VASP's for the closed shell plus our DFT code's difference, and its atoms' spins are our DFT code's, by Hirshfeld's partition. In HSE06 the triplet at −2 is 0.77 eV lower than the closed shell, and takes its place. No state with opposed spins and no net moment was sought.", "Each charge's spin was chosen at a k-point that splits degenerate levels, and in PBEsol unless another came close there or a triplet was run as above, so a higher one may be the true one. Only the nearest neighbours are listed, so longer bonds may be left out.", "The charges +1 and −1 are stable by 0.05 eV at most, which is within this method's error, so they may not all be stable. In the study in r²SCAN, the last electron at a charge of −2 is bound hardly more deeply, if at all, than one that traps itself in the perfect crystal, which gains 0.31 eV with its self-interaction avoided. So it may belong or pass to the host, and that charge may not be stable. In such a compound of Mo, HSE06's gap may be too wide as well as too narrow, and the levels' depths err with it."]}, "run_times": {"this_property": ["Our DFT code, r²SCAN single point (13 atoms, 80 k-points): 7 s on 4 vCPUs (Intel Xeon).", "Our DFT code, HSE06 single point with band energies (13 atoms, 80 k-points, bands at 2 k-points): 38 s on 16 vCPUs (Intel Xeon).", "Our DFT code, r²SCAN single point with band energies (13 atoms, 150 k-points, bands at 4 k-points): 11 s on 4 vCPUs (Intel Xeon).", "Our DFT code, r²SCAN DFPT Γ-point phonons, permittivity and Born charges with their ground state (13 atoms, 150 k-points, further k-points of its own for the field's response): 49 s on 16 vCPUs (Intel Xeon).", "pydefect, finite-size charge corrections, 21 runs: 2 to 3 s each on 4 vCPUs, summing to 51 s.", "Our DFT code, r²SCAN relaxation of a supercell's atoms, to compare its spins, 2 runs (77 atoms, 1 k-point, 3 steps): 2.8 min and 6.6 min (spin-polarised) on 4 vCPUs (Intel Xeon).", "Our DFT code, HSE06 single point of a supercell, to compare its spins, 2 runs (77 atoms, 1 k-point): 2.1 min and 5.3 min (spin-polarised) on 4 vCPUs (Intel Xeon).", "Its runs, timed or not, include those on the perfect crystal, and the semilocal search for the defect's structures."]}}